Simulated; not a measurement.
{"material": "HfO2 with Ce on 6.25% of the cation sites, as a (001) film at +1% biaxial strain", "series": ["Fluorite oxides with 2 Ce on cation sites, in a cell of 32 formula units, as a (001) film at +1% strain: the host changes", "HfO2 with 2 X on cation sites, in a cell of 32 formula units, as a (001) film at +1% strain: the element X changes", "HfO2 with 2 Ce on cation sites, in a cell of 32 formula units, as a (001) film: the strain changes"], "method": "Plane-wave PAW DFT in our DFT code, with static nuclei, in a neutral periodic cell of 32 formula units, Hf30Ce2O64. Structures were searched with the learned potential PET-MAD, which also proposed the steps, and relaxed on r²SCAN+rVV10's forces at the k-point (¼, ¼, ¼). Values in r²SCAN, PBEsol and LDA are each relaxed again in that functional, on its own lattice, and HSE06's are single points on the r²SCAN+rVV10 structures. Energies, gaps and charges are taken on four k-points that include Γ, after a search for lower electronic states, which also tries spin in the main method, and in the others if the gap is narrow. A gap is between the last filled and the first empty level there, a defect's included. The smooth cutoff is centred at 570 eV, or 510 eV in HSE06. The film is a bulk cell with no surfaces, whose plane is held at this strain from the same composition's stress-free polar phase (positive is tensile). It can stretch and shear out of that plane. The polar phase's long axis is a, its polar and spacer layers alternate along b, and its polar axis is c. Space groups are those of the pure oxides. Each phase was tested for a plateau by relaxing its atoms further, towards 0.001 eV/Å, and then its cell if they moved, and any fall of over 0.5 meV per formula unit was kept. The cations are in one fixed quasi-random arrangement. Coordinations are Hoppe's effective ones, with their weighted bond lengths. The search for the tetragonal phase leans against forms in which Hf and Zr lose their eighth bond, and of two searches for a sevenfold phase, one that keeps it whole is preferred to one that half collapses. Each rival phase is clamped to the same plane, in the lowest of the orientations that fit it best. The polar phase has the film's named orientation, and is listed again in its own lowest one, which is the fair match for its rivals. Lattices are in the first one's axes. The orientations that are tried follow the pure phase's shape and symmetry, so with dopants or vacancies an untried one can lie lower. The other methods keep the main one's orientations, which needn't be their lowest, as the functionals differ in how far they favour a denser one. A phase that wasn't found may last in an orientation that fits less well. Two cells' levels are lined up by the mean electrostatic potential at their O atoms. There is no vibrational, surface or interface energy.", "known_errors": ["The checks against measurements give mean differences, for r²SCAN+rVV10 unless another method is named. Our marks were set beforehand. A value's is in brackets, and changes between compositions or stresses have to be within 50% of their size, with 80% going the right way.", "The polar phase's lattice constants, against measured ones of HfO2 with Ce, Y or Zr and of ZrO2: 0.6% off on 16 values (mark 1%). This met our marks.", "The HSE06 gap, against a film of Hf0.5Zr0.5O2: 6% too high on 1 value (mark 10%). This met our marks.", "The tetragonal phase's energy over the monoclinic's at 0 K, against the heats of that change in hot HfO2 and ZrO2: 28% too high on 2 values (mark 30%); the change is 98% off. This missed our marks.", "Whether the dopants with which one lab found a high remanent polarisation (Y, La, Sr, Ba, Nd, Sm and Er) favour polar over monoclinic HfO2, at 6.25%, more than those with a low one (Al, Ga, In, Mg, Co and Ni): 42 of 42 pairs go the right way. This met our marks. The order within either group wasn't tested.", "Which way HfO2's phases move with more Y, Sr, Ba, Mg or Ce, against experiment: 5 of 6 go the right way. This met our marks. The wrong one is Mg's.", "Other dopants weren't checked, nor the effects of vacancies or strain.", "VASP's r²SCAN+rVV10 differs by 6% on 23 energies (of 36 meV per formula unit on average).", "In undoped crystals, on 33 energies (of 47 meV per formula unit on average), the differences from the RPA are 6% for r²SCAN+rVV10, 33% for r²SCAN, 13% for PBEsol, 35% for LDA and 50% for HSE06.", "A doped cell's stress-free phases are searched twice, the second time harder. So a lower form may remain.", "Another quasi-random arrangement of the dopants changed 84 energies between phases by 24% on average, and 28 meV per formula unit at most."], "energy_over_the_polar_phase_meV_per_formula_unit": {"monoclinic (P2₁/c)": {"r²SCAN+rVV10": -26.5, "r²SCAN": -39.9, "PBEsol": -43.4, "LDA": -33.3, "HSE06": -47.2, "methods_agree_on_the_sign": "yes"}, "antipolar orthorhombic (Pbca)": {"r²SCAN+rVV10": -16.8, "r²SCAN": -11.8, "PBEsol": -14.0, "LDA": -16.7, "HSE06": -8.1, "methods_agree_on_the_sign": "yes"}, "non-polar orthorhombic (Pbcn)": {"r²SCAN+rVV10": 101.1, "r²SCAN": 60.7, "PBEsol": 95.4, "HSE06": 30.4, "methods_agree_on_the_sign": "yes among these, but there is no value in LDA"}, "best-oriented polar": {"r²SCAN+rVV10": -4.9, "r²SCAN": -5.0, "PBEsol": -4.5, "LDA": -4.3, "HSE06": -3.0, "methods_agree_on_the_sign": "yes"}}, "lowest_of_these": {"r²SCAN+rVV10": "monoclinic", "r²SCAN": "monoclinic", "PBEsol": "monoclinic", "LDA": "monoclinic", "HSE06": "monoclinic"}, "changes": {"from": "HfO2 with Ce on 6.25% of the cation sites, as a (001) film at 0% biaxial strain", "the monoclinic (P2₁/c) phase's energy over that of the polar phase in the film's named orientation, in meV per formula unit": {"r²SCAN+rVV10": -4.2, "r²SCAN": -2.8, "PBEsol": -4.5, "LDA": -5.7, "HSE06": -3.3, "methods_agree_on_the_sign": "yes"}, "the antipolar orthorhombic (Pbca) phase's energy over that of the polar phase in the film's named orientation, in meV per formula unit": {"r²SCAN+rVV10": -3.4, "r²SCAN": -2.6, "PBEsol": -3.3, "LDA": -3.9, "HSE06": -1.6, "methods_agree_on_the_sign": "too close to tell"}, "the non-polar orthorhombic (Pbcn) phase's energy over that of the polar phase in the film's named orientation, in meV per formula unit": {"r²SCAN+rVV10": 20.0, "r²SCAN": 20.8, "PBEsol": 18.2, "HSE06": 20.2, "methods_agree_on_the_sign": "yes among these, but there is no value in LDA", "note": "The other case's record lists a doubt on this."}, "the best-oriented polar phase's energy over that of the polar phase in the film's named orientation, in meV per formula unit": {"r²SCAN+rVV10": -4.9, "r²SCAN": -5.0, "PBEsol": -4.5, "LDA": -4.3, "HSE06": -3.0, "methods_agree_on_the_sign": "yes"}, "the polar phase's gap, in eV": {"r²SCAN+rVV10": -0.05, "r²SCAN": -0.05, "PBEsol": -0.05, "LDA": -0.05, "HSE06": -0.07, "methods_agree_on_the_sign": "yes"}, "the polar phase's last filled and first empty levels, in eV": {"HSE06": [-0.01, -0.09]}}, "phases": {"polar orthorhombic (Pca2₁)": {"search": "PET-MAD relaxed 17 starts, of which 17 kept this phase, and r²SCAN+rVV10 refined 1.", "r²SCAN+rVV10": {"a_b_c_A": [5.304, 5.097, 5.042], "angles_deg": [89.7, 90.0, 90.0], "volume_per_cation_site_A3": 34.07, "by_element": {"Ce": {"coordination": 6.7, "bond_A": 2.27, "bader_charge_e": 2.42}, "Hf": {"coordination": 6.7, "bond_A": 2.141, "bader_charge_e": 2.73}, "O": {"coordination": 3.4, "bond_A": 2.146, "bader_charge_e": -1.36}}, "mean_anion_shifts_from_fluorite_A": {"tetragonal_along_a": 0.358, "polar_along_c": 0.271, "antipolar_along_c": 0.275}, "mean_stress_in_the_plane_GPa": 4.5, "rms_shift_from_the_pure_phase_A": 0.07}, "r²SCAN": {"a_b_c_A": [5.321, 5.109, 5.059], "angles_deg": [89.7, 90.0, 90.0]}, "PBEsol": {"a_b_c_A": [5.3, 5.096, 5.038], "angles_deg": [89.7, 90.0, 90.0]}, "LDA": {"a_b_c_A": [5.252, 5.056, 4.992], "angles_deg": [89.7, 90.0, 90.0]}, "gap_eV": {"r²SCAN+rVV10": 2.33, "r²SCAN": 2.29, "PBEsol": 2.04, "LDA": 2.11, "HSE06": 3.94}}, "monoclinic (P2₁/c)": {"search": "PET-MAD relaxed 22 starts, of which 22 kept this phase, and r²SCAN+rVV10 refined 4.", "r²SCAN+rVV10": {"a_b_c_A": [5.304, 5.097, 5.227], "angles_deg": [98.9, 90.0, 90.0], "volume_per_cation_site_A3": 34.9, "by_element": {"Ce": {"coordination": 6.7, "bond_A": 2.255, "bader_charge_e": 2.41}, "Hf": {"coordination": 6.8, "bond_A": 2.137, "bader_charge_e": 2.72}, "O": {"coordination": 3.4, "bond_A": 2.143, "bader_charge_e": -1.35}}, "mean_stress_in_the_plane_GPa": 3.4}, "r²SCAN": {"a_b_c_A": [5.321, 5.109, 5.26], "angles_deg": [99.0, 90.0, 90.0]}, "PBEsol": {"a_b_c_A": [5.3, 5.096, 5.243], "angles_deg": [99.2, 90.0, 90.0]}, "LDA": {"a_b_c_A": [5.252, 5.056, 5.189], "angles_deg": [99.2, 90.0, 90.0]}, "gap_eV": {"r²SCAN+rVV10": 2.48, "r²SCAN": 2.42, "PBEsol": 2.19, "LDA": 2.26, "HSE06": 4.09}, "last_filled_and_first_empty_levels'_shifts_from_the_polar_phase_eV": {"HSE06": [-0.04, 0.11]}}, "antipolar orthorhombic (Pbca)": {"search": "PET-MAD relaxed 18 starts, of which 18 kept this phase, and r²SCAN+rVV10 refined 2.", "r²SCAN+rVV10": {"a_b_c_A": [5.304, 5.097, 4.986], "volume_per_cation_site_A3": 33.7, "by_element": {"Ce": {"coordination": 6.8, "bond_A": 2.267, "bader_charge_e": 2.41}, "Hf": {"coordination": 6.8, "bond_A": 2.143, "bader_charge_e": 2.73}, "O": {"coordination": 3.4, "bond_A": 2.147, "bader_charge_e": -1.36}}, "mean_stress_in_the_plane_GPa": 3.6}, "r²SCAN": {"a_b_c_A": [5.321, 5.109, 5.0]}, "PBEsol": {"a_b_c_A": [5.3, 5.096, 4.985]}, "LDA": {"a_b_c_A": [5.252, 5.056, 4.943]}, "gap_eV": {"r²SCAN+rVV10": 2.5, "r²SCAN": 2.44, "PBEsol": 2.21, "LDA": 2.28, "HSE06": 4.11}, "last_filled_and_first_empty_levels'_shifts_from_the_polar_phase_eV": {"HSE06": [-0.11, 0.06]}}, "tetragonal (P4₂/nmc)": {"search": "PET-MAD relaxed 1 start, of which 0 kept this phase, and r²SCAN+rVV10 refined 1.", "not_found": "In r²SCAN+rVV10 it relaxed to a structure nearer to the monoclinic phase. It ended 0.06 Å rms from the pure monoclinic phase, with 0 atoms over 0.7 Å from its sites, and 6% of the way to the tetragonal phase. That end lies at -23.2 meV per formula unit from the polar phase."}, "non-polar orthorhombic (Pbcn)": {"search": "PET-MAD relaxed 19 starts, of which 17 kept this phase, and r²SCAN+rVV10 refined 1.", "r²SCAN+rVV10": {"a_b_c_A": [5.304, 5.097, 5.567], "volume_per_cation_site_A3": 37.62, "by_element": {"Ce": {"coordination": 5.9, "bond_A": 2.251, "bader_charge_e": 2.44}, "Hf": {"coordination": 5.9, "bond_A": 2.101, "bader_charge_e": 2.75}, "O": {"coordination": 2.9, "bond_A": 2.107, "bader_charge_e": -1.36}}, "mean_stress_in_the_plane_GPa": 8.1}, "r²SCAN": {"a_b_c_A": [5.321, 5.109, 5.595]}, "PBEsol": {"a_b_c_A": [5.3, 5.096, 5.574]}, "gap_eV": {"r²SCAN+rVV10": 2.33, "r²SCAN": 2.26, "PBEsol": 2.07, "HSE06": 3.99}, "last_filled_and_first_empty_levels'_shifts_from_the_polar_phase_eV": {"HSE06": [-0.26, -0.21]}}, "best-oriented polar": {"search": "PET-MAD relaxed 18 starts, of which 18 kept this phase, and r²SCAN+rVV10 refined 2.", "r²SCAN+rVV10": {"a_b_c_A": [5.304, 5.097, 5.019], "angles_deg": [89.7, 90.0, 90.0], "volume_per_cation_site_A3": 33.92, "by_element": {"Ce": {"coordination": 6.7, "bond_A": 2.266, "bader_charge_e": 2.41}, "Hf": {"coordination": 6.7, "bond_A": 2.138, "bader_charge_e": 2.73}, "O": {"coordination": 3.4, "bond_A": 2.142, "bader_charge_e": -1.36}}, "mean_stress_in_the_plane_GPa": 2.9}, "r²SCAN": {"a_b_c_A": [5.321, 5.109, 5.034], "angles_deg": [89.7, 90.0, 90.0]}, "PBEsol": {"a_b_c_A": [5.3, 5.096, 5.018], "angles_deg": [89.7, 90.0, 90.0]}, "LDA": {"a_b_c_A": [5.252, 5.056, 4.975], "angles_deg": [89.7, 90.0, 90.0]}, "gap_eV": {"r²SCAN+rVV10": 2.36, "r²SCAN": 2.32, "PBEsol": 2.07, "LDA": 2.13, "HSE06": 3.98}, "last_filled_and_first_empty_levels'_shifts_from_the_polar_phase_eV": {"HSE06": [-0.01, 0.04]}}}, "r²SCAN+rVV10_structure_of_the_polar_phase": {"cell_A": [[10.608, 0.0, 0.0], [0.0, 10.193, 0.0], [-0.002, 0.051, 10.083]], "fractional_positions": {"Ce": "0.0100 0.0008 0.0048; 0.2404 0.5023 0.2534", "Hf": "0.0156 0.0091 0.4999; 0.9816 0.2439 0.2528; 0.9825 0.2433 0.7512; 0.0144 0.5096 0.9976; 0.0140 0.5087 0.5035; 0.9833 0.7390 0.2513; 0.9846 0.7391 0.7455; 0.2375 0.0092 0.2533; 0.2340 0.0091 0.7479; 0.2659 0.2383 0.9945; 0.2664 0.2399 0.5025; 0.2338 0.5079 0.7512; 0.2684 0.7410 0.0003; 0.2673 0.7463 0.5033; 0.5167 0.0073 0.9981; 0.5173 0.0101 0.5000; 0.4854 0.2396 0.2468; 0.4842 0.2424 0.7502; 0.5163 0.5078 0.9983; 0.5162 0.5105 0.4996; 0.4866 0.7462 0.2503; 0.4842 0.7424 0.7500; 0.7341 0.0099 0.2494; 0.7333 0.0083 0.7487; 0.7635 0.2457 0.0002; 0.7659 0.2430 0.5002; 0.7330 0.5093 0.2504; 0.7328 0.5080 0.7476; 0.7648 0.7380 0.9973; 0.7659 0.7440 0.4997", "O": "0.1384 0.1451 0.1279; 0.1148 0.1455 0.3755; 0.1342 0.1434 0.6237; 0.1205 0.1493 0.8701; 0.0606 0.4076 0.1762; 0.1757 0.4060 0.4442; 0.0635 0.4127 0.6857; 0.1844 0.4113 0.9336; 0.1280 0.6520 0.1205; 0.1127 0.6468 0.3799; 0.1360 0.6436 0.6250; 0.1149 0.6416 0.8720; 0.0729 0.9085 0.1978; 0.1868 0.9149 0.4378; 0.0661 0.9097 0.6813; 0.1890 0.9053 0.9243; 0.3868 0.1014 0.1234; 0.3673 0.1106 0.3748; 0.3859 0.1081 0.6237; 0.3662 0.1045 0.8726; 0.3209 0.3292 0.1711; 0.4256 0.3502 0.4201; 0.3159 0.3398 0.6804; 0.4330 0.3410 0.9267; 0.3933 0.6147 0.1212; 0.3718 0.6176 0.3805; 0.3853 0.6071 0.6267; 0.3649 0.6065 0.8748; 0.3182 0.8415 0.1798; 0.4335 0.8475 0.4278; 0.3188 0.8418 0.6797; 0.4360 0.8399 0.9286; 0.6334 0.1445 0.1242; 0.6154 0.1451 0.3749; 0.6357 0.1443 0.6247; 0.6126 0.1429 0.8745; 0.5652 0.4103 0.1774; 0.6804 0.4098 0.4294; 0.5658 0.4090 0.6772; 0.6811 0.4098 0.9265; 0.6372 0.6440 0.1251; 0.6161 0.6456 0.3749; 0.6347 0.6444 0.6244; 0.6150 0.6433 0.8741; 0.5711 0.9099 0.1778; 0.6832 0.9102 0.4271; 0.5672 0.9098 0.6780; 0.6856 0.9091 0.9278; 0.8777 0.1159 0.1305; 0.8644 0.1073 0.3767; 0.8858 0.1080 0.6248; 0.8571 0.1146 0.8711; 0.8137 0.3442 0.1799; 0.9304 0.3432 0.4289; 0.8165 0.3429 0.6770; 0.9324 0.3403 0.9305; 0.8829 0.6071 0.1238; 0.8639 0.6085 0.3741; 0.8832 0.6076 0.6234; 0.8635 0.6009 0.8727; 0.8247 0.8490 0.1700; 0.9325 0.8415 0.4304; 0.8167 0.8418 0.6774; 0.9309 0.8268 0.9219"}}, "notes_on_the_results": {"doubts": ["In LDA, the Pbcn phase relaxed to a structure nearer to the monoclinic phase. It ended 0.07 Å rms from the pure monoclinic phase, with 0 atoms over 0.7 Å from its sites, and 8% of the way to the tetragonal phase."]}, "run_times": ["one phase's search with PET-MAD, and its r²SCAN+rVV10 relaxations in our DFT code, 10 runs (96 atoms): 197 to 519 s each on 4 vCPUs (AMD EPYC).", "tighter r²SCAN+rVV10 relaxations of the phases in our DFT code, 6 runs (96 atoms): 58 to 248 s each on 8 vCPUs (AMD EPYC, Intel Xeon).", "one phase's r²SCAN+rVV10 relaxations in our DFT code as a clamped film, with starts and steps from PET-MAD, 6 runs (96 atoms): 177 to 527 s each on 8 vCPUs (AMD EPYC, Intel Xeon).", "r²SCAN+rVV10 single points in our DFT code, with a search for lower electronic states and Bader charges (96 atoms): 4,175 s on 8 vCPUs (Intel Xeon).", "the phases, bands and saddle relaxed again in r²SCAN, in our DFT code, with steps from PET-MAD (96 atoms): 11,395 s on 8 vCPUs (Intel Xeon).", "tighter r²SCAN relaxations of the phases in our DFT code (96 atoms): 474 s on 8 vCPUs (AMD EPYC).", "r²SCAN single points in our DFT code, with a search for lower electronic states (96 atoms): 1,098 s on 8 vCPUs (AMD EPYC 9755).", "the phases, bands and saddle relaxed again in PBEsol, in our DFT code, with steps from PET-MAD (96 atoms): 7,887 s on 8 vCPUs (Intel Xeon).", "tighter PBEsol relaxations of the phases in our DFT code (96 atoms): 619 s on 8 vCPUs (Intel Xeon).", "PBEsol single points in our DFT code, with a search for lower electronic states (96 atoms): 659 s on 8 vCPUs (AMD EPYC).", "the phases, bands and saddle relaxed again in LDA, in our DFT code, with steps from PET-MAD (96 atoms): 5,367 s on 8 vCPUs (Intel Xeon).", "tighter LDA relaxations of the phases in our DFT code (96 atoms): 314 s on 8 vCPUs (Intel Xeon).", "LDA single points in our DFT code, with a search for lower electronic states (96 atoms): 819 s on 8 vCPUs (Intel Xeon).", "HSE06 single points in our DFT code, with a search for lower electronic states (96 atoms): 6,458 s on 16 vCPUs (Intel Xeon)."]}